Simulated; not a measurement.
{"formula": "Gd3CdAlS7", "space_group": "P6_3", "property": "surface energy and band edges", "of": {"face": "(1 1 -2 0)", "termination": "2 S (out of GdS3), with Gd at 0.74 Å, GdS (out of GdS3) at 1.13 Å and S at 1.40 Å beneath it as cut"}, "method": {"name": "r²SCAN on a slab", "program": "dft"}, "notes": ["The cut isn't flat, but goes round some atoms.", "The slab is bare and stoichiometric. A learned potential (PET-OMat, with Tb for Gd) chose its cut and starting positions, from which r²SCAN relaxed it, with its middle held.", "The remaining notes are on the crystal's structure and ground state.", "The gap in r²SCAN is typically 20 to 30% too narrow, by our tests.", "r²SCAN can choose the wrong magnetic order, or give one to a crystal that really has none."], "caution": "Some of these results are doubtful; see the notes after them.", "structure": {"cell": {"a": 9.806, "c": 6.263}, "sites": [["Gd", "6c", 0.1525, 0.3818, 0], ["Cd", "2a", 0, 0, 0.316], ["Al", "2b", "1/3", "2/3", 0.4234], ["S", "2b", "1/3", "2/3", 0.7835], ["S", "6c", 0.0957, 0.5734, 0.2683], ["S", "6c", 0.1104, 0.2556, 0.5837]], "relaxed_in": "r²SCAN", "starting_structure": "a calculated one from the Materials Project", "slab": {"atoms": 120, "thickness_A": 24.5, "surface_cell": {"a": 6.26, "b": 16.98, "gamma": 90.0}}}, "values": {"surface_energy_J_per_m2": null, "ionisation_energy_eV": null, "electron_affinity_eV": null}, "ground_state": {"method": "r²SCAN", "program": "dft", "energy_above_hull_meV_per_atom": 46, "magnetic_order": "antiferromagnetic", "kind_of_order_is_decided_in_this_method": false}, "notes_on_the_results": {"notes": ["More than 3.5 Å below the face, neighbouring atoms move 1.0 Å against each other as the slab relaxes, so it may no longer be a piece of this crystal. So its figures are unreliable, and none is given as a value.", "The cut breaks 11.3 Gd–S (2.85 to 3.05 Å) and 7.5 Cd–S (2.62 to 2.75 Å) bonds per nm², besides 3.8 Gd–Cd (3.46 Å) contacts, for the two new faces together.", "The remaining notes are on the crystal's structure and ground state.", "The magnetic order is undecided, since the lowest states are too close to rank with confidence."], "on_the_method": {"known_error": "None applies, since it gives no value."}}, "run_times": {"this_property": ["The learned potential PET-OMat, first guess at the structure, which DFT may not use (24 atoms): 8 s on 4 vCPUs (AMD EPYC).", "The learned potential PET-OMat, screening and relaxations of candidate slabs, 6 runs: from 58 s (at most 96 atoms, 1 face) to 4.9 min (at most 96 atoms, 13 faces) on 16 vCPUs, summing to 18 min.", "r²SCAN single point, 19 runs (spin-polarised): from 15 s (24 atoms, 30 k-points) to 6.7 min (120 atoms, 8 k-points, cell with vacuum) on 16 vCPUs, summing to 59 min.", "r²SCAN single point, 2 runs (24 atoms, spin-polarised): 60 s (42 k-points) and 63 s (36 k-points) on 4 vCPUs.", "r²SCAN single point, 3 runs (spin-polarised, cell with vacuum): from 12 min to 18 min (both of those: 96 atoms, 30 k-points) on 32 vCPUs (Intel Xeon), summing to 48 min.", "r²SCAN single point (48 atoms, 12 k-points, spin-polarised, cell with vacuum): 5 s on one H100 GPU.", "r²SCAN relaxation in a fixed cell (48 atoms, 6 k-points, spin-polarised, cell with vacuum, 5 steps): 6 s on one H100 GPU.", "r²SCAN relaxation in a fixed cell, 7 runs (spin-polarised, cell with vacuum): from 68 s (72 atoms, 3 k-points, 5 steps) to 11 min (96 atoms, 4 k-points, 7 steps) on 16 vCPUs, summing to 37 min.", "r²SCAN single point with band energies, 5 runs (spin-polarised): from 48 s (24 atoms, 36 k-points, bands at 1 k-point) to 26 min (120 atoms, 8 k-points, bands at 17 k-points, cell with vacuum) on 16 vCPUs (Intel Xeon), summing to 65 min.", "HSE06 single point with band energies (24 atoms, 16 k-points, bands at 4 k-points, spin-polarised): 1.8 min on 32 vCPUs (AMD EPYC).", "HSE06 single point, 2 runs (spin-polarised, cell with vacuum): 4.9 min (48 atoms, 4 k-points) and 6.4 min (72 atoms, 2 k-points) on 16 vCPUs (Intel Xeon).", "Together these used 77 vCPU-hours and 11 s of an H100.", "These runs were for 7 cuts of its faces together."]}}